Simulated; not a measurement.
{"formula": "VZnGa", "space_group": "P4/nmm", "property": "orbital make-up of the electronic states", "method": {"name": "r²SCAN, with Löwdin's projections of the states", "program": "our DFT code", "known_error": "In our tests on 61 crystals, our DFT code and VASP agreed within 0.05 eV on a centre and 1 point on a share nine times in ten, but another choice of orbitals often changes a share by 10 to 60% of itself, and typically moves a centre by 0.1 eV, or by 0.3 for an early metal's d and 0.7 for a metal's p."}, "notes": ["Our DFT code projects the states on free atoms' orbitals, made orthogonal by Löwdin's method, and our own script averages over energy, so counts and shares are approximate.", "A shell's centre is the mean energy of the middle 80% of its filled states, over all its element's atoms, and its marks are the means around their 10% and 90% points. Its count includes its share of the bonds, so a formally empty shell has one too.", "In our tests against measurement (in arXiv:1505.05245 and arXiv:2007.11150), r²SCAN put the d states of Zn and Cd 1.6 to 3.2 eV too high.", "Energies are from the Fermi level, and states are counted down to −17 eV. A shell may have gaps between its marks, so its centre is a mean and needn't be a level. Weight in a distant band can pull a mark far out, and the centre too.", "Densities of states are of both spins, and are converged to about 5%, except beside narrow peaks and in dips. Those at the Fermi level are averaged over about 0.1 eV, so beside a steep edge they take in its tail.", "The rest of the states lies in shells that aren't named, such as most elements' outer s, or in no orbital, as between the atoms. Most metals' empty p shells aren't projected on, so their neighbours' counts and shares take in part of that weight."], "caution": "The crystal's structure or ground state is in some doubt; see the notes after the results.", "structure": {"origin_choice": 2, "cell": {"a": 3.273, "c": 8.2}, "sites": [["V", "2c", 0.25, 0.25, 0.0743], ["Zn", "2c", 0.25, 0.25, 0.4142], ["Ga", "2c", 0.25, 0.25, 0.7538]], "relaxed_in": "r²SCAN", "starting_structure": "a calculated one from the Alexandria database"}, "values": {"filled_shells": {"V 3d": {"electrons_per_atom": 4.0, "centre_eV": -1.32, "lower_mark_eV": -3.5, "upper_mark_eV": -0.4}, "Zn 3d": {"electrons_per_atom": 10.0, "centre_eV": -7.77, "lower_mark_eV": -8.3, "upper_mark_eV": -7.3}, "Ga 4s": {"electrons_per_atom": 1.3, "centre_eV": -6.81, "lower_mark_eV": -9.6, "upper_mark_eV": -2.5}, "Ga 4p": {"electrons_per_atom": 2.8, "centre_eV": -3.51, "lower_mark_eV": -7.9, "upper_mark_eV": -0.9}}, "states_at_the_fermi_level_per_eV_per_atom": 0.44, "mean_states_per_eV_per_atom_in_ranges_from_the_fermi_level": {"−1.5 to 0 eV": 0.82, "−0.3 to 0 eV": 0.49, "0 to 0.3 eV": 0.28, "0 to 1.5 eV": 0.38}, "shares_at_the_fermi_level_percent": {"V 3d": 69, "Ga 4p": 14, "Ga 4s": 3, "Zn 3d": 1, "the rest": 13}, "states_at_the_fermi_level_per_eV_per_atom_of_its_element": {"V 3d": 0.9, "Zn 3d": 0.008, "Ga 4s": 0.042, "Ga 4p": 0.19}}, "ground_state": {"method": "r²SCAN", "program": "our DFT code", "energy_above_hull_meV_per_atom": 107, "magnetic_order": "antiferromagnetic"}, "notes_on_the_results": {"notes": ["Within 1.5 eV of the Fermi level the density of states, per eV and atom and averaged over about 0.1 eV, is highest (1.23) at −0.90 eV. It stays above half of that from −1.58 to −0.48 eV, which reaches beyond those 1.5 eV. Within 1.5 eV of the Fermi level it is lowest (0.24) at +0.40 eV.", "The remaining notes are on the crystal's structure and ground state.", "Only some starts reach its moments, and DFT often gives such a metal moments that the real one lacks, so this one's may not be real."]}, "run_times": {"this_property": ["Our DFT code, r²SCAN single point with density of states (6 atoms, 605 k-points, 3,200-point k-mesh for the density of states, spin-polarised): 36 s on 16 vCPUs (AMD EPYC)."]}}